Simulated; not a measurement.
{"material": "amorphous Hf₂Nd₂O₇ on 4H-SiC", "family": "amorphous insulators on GaN and silicon carbide", "design": {"channel": "4H-SiC", "host": "Nd", "guest": "Hf", "share": 0.5, "nitrogen": 0}, "what": "one periodic stack of amorphous Hf₂Nd₂O₇ and 4H-SiC(0001), with two interfaces", "formula": "Hf16Nd16C120H24O68Si120", "method": "Quenched from the melt with the learned potential PET-MAD, and partly relaxed in r²SCAN (our DFT code) with the channel's inner planes held. The barriers use this stack's line-up, HSE06 edges for the channel, and dielectric-dependent PBE0 edges for the vibrating glass. The channel is two mirrored halves, whose backs are capped with hydrogen and face each other across a gap.", "check_against_measurements": {"summary": "Barriers for holes were compared with 18 photoemission values from three groups, mostly of simple oxides on GaN. A change of insulator within one group's values was 0.63 eV off, against 1.03 eV for predicting no change, but among the metal oxides alone it was hardly better than predicting no change. Barriers for electrons failed the same check (1.6 eV off, no better than no change), and oxynitrides, the interface's own dipole and the other properties are unchecked.", "properties": {"barrier for holes": {"bar": "missed, with an error in a change of 0.63 eV, where 0.5 was allowed and predicting no change gives 1.03", "least_change_taken_as_resolved": "0.65 eV"}}, "failed": {"barrier for electrons": "an error in a change of 1.63 eV, against a bar of 0.50 and 1.60 for predicting no change"}}, "known_limit": "Against 12 measured cases on GaN and SiC, ten of this method's conduction edges were within about 0.8 eV, as often high as low. MgO's was about 3 eV too low, and that of an oxide of Al and Ti 1.5 eV too high. So a change in the barrier for electrons between insulators was no better than predicting none. Where our DFT code holds a lanthanide's 4f shell in the core, it uses pslibrary's PAW files with an added f projector. That projector was set by agreement with VASP, so a repeat in VASP isn't wholly independent.", "caveats": ["The learned potential treated Nd as La. DFT has Nd with its 4f shell in the core, so the edges leave out any 4f levels.", "By our own rule, a cell is partly crystallised if its cations' strongest Bragg peak is over half a perfect crystal's. Glassy ones have 0.15 to 0.4 of it, and some lie between.", "The hybrid's gaps of these glasses can miss those of real films by about 2 eV either way. Silica's is 9.9 eV against a measured 8.9 (Afanas'ev and Stesmans, 2000), and MgO's barriers on GaN are 2.3 eV for holes and 0.1 for electrons, against a measured 1.2 and 2.8 (Supardan and colleagues, 2019)."], "against_photoemission": "This very pair wasn't compared. In the check's Al₂Hf₂O₇ on 4H-SiC, the insulator's conduction edge over the channel's valence edge is 0.24 eV below one group's measured value, and the barrier for holes is 1.01 eV above one group's measured value. In the check's HfO₂ on 4H-SiC, the insulator's conduction edge over the channel's valence edge is 0.23 eV above one group's measured value, and the barrier for holes is 0.57 eV above one group's measured value. This design may miss by another amount.", "quench_ps": 13.8, "partly_crystallised": false, "strongest_bragg_peak_of_the_cations": 0.348, "barriers_ev": {"electrons": 0.179, "holes": 2.333}, "r2scan_gap_at_one_k_point_ev": 1.862, "largest_force_left_ev_angstrom": 0.14, "structure_from_learned_potential": {"lattice_angstrom": [[9.228, 5.328, 0.0], [-9.228, 5.328, 0.0], [0.0, 0.0, 45.014]], "sites_fractional": [["Si", 0.007, 0.4995, 0.6126], ["Si", 0.1675, 0.8357, 0.611], ["Si", 0.0029, 0.0086, 0.6089], ["Si", 0.171, 0.3366, 0.5982], ["Si", 0.338, 0.6726, 0.6115], ["Si", 0.3352, 0.1728, 0.6102], ["Si", 0.5041, 0.502, 0.6099], ["Si", 0.6732, 0.8389, 0.6086], ["Si", 0.4994, 0.9977, 0.6093], ["Si", 0.6676, 0.3338, 0.6102], ["Si", 0.8308, 0.6644, 0.6094], ["Si", 0.839, 0.1667, 0.6066], ["C", 0.1694, 0.6688, 0.597], ["C", 0.3336, 0.0028, 0.5962], ["C", 0.1698, 0.1685, 0.5933], ["C", 0.3381, 0.5057, 0.5956], ["C", 0.5021, 0.8337, 0.595], ["C", 0.5026, 0.3358, 0.5952], ["C", 0.6672, 0.6678, 0.5947], ["C", 0.8373, 0.0019, 0.5932], ["C", 0.6685, 0.1666, 0.5956], ["C", 0.8382, 0.4995, 0.5967], ["C", 0.0006, 0.8364, 0.5965], ["C", 0.0032, 0.3367, 0.5935], ["Si", 0.1669, 0.6674, 0.5541], ["Si", 0.3333, 0.0004, 0.5537], ["Si", 0.167, 0.1657, 0.5516], ["Si", 0.3352, 0.5023, 0.5524], ["Si", 0.4999, 0.8333, 0.5532], ["Si", 0.501, 0.3338, 0.5533], ["Si", 0.6668, 0.6666, 0.5531], ["Si", 0.8335, 0.9995, 0.5522], ["Si", 0.6662, 0.1663, 0.5533], ["Si", 0.8345, 0.5, 0.554], ["Si", 0.9999, 0.8336, 0.5538], ["Si", 0.9996, 0.3343, 0.5517], ["C", 0.1667, 0.5, 0.539], ["C", 0.3333, 0.8333, 0.539], ["C", 0.1667, 1.0, 0.539], ["C", 0.3333, 0.3333, 0.539], ["C", 0.5, 0.6667, 0.539], ["C", 0.5, 0.1667, 0.539], ["C", 0.6667, 0.5, 0.539], ["C", 0.8333, 0.8333, 0.539], ["C", 0.6667, 1.0, 0.539], ["C", 0.8333, 0.3333, 0.539], ["C", 0.0, 0.6667, 0.539], ["C", 0.0, 0.1667, 0.539], ["Si", 0.1667, 0.5, 0.4969], ["Si", 0.3333, 0.8333, 0.4969], ["Si", 0.1667, 1.0, 0.4969], ["Si", 0.3333, 0.3333, 0.4969], ["Si", 0.5, 0.6667, 0.4969], ["Si", 0.5, 0.1667, 0.4969], ["Si", 0.6667, 0.5, 0.4969], ["Si", 0.8333, 0.8333, 0.4969], ["Si", 0.6667, 1.0, 0.4969], ["Si", 0.8333, 0.3333, 0.4969], ["Si", 0.0, 0.6667, 0.4969], ["Si", 0.0, 0.1667, 0.4969], ["C", 0.1667, 0.6667, 0.4829], ["C", 0.3333, 0.0, 0.4829], ["C", 0.1667, 0.1667, 0.4829], ["C", 0.3333, 0.5, 0.4829], ["C", 0.5, 0.8333, 0.4829], ["C", 0.5, 0.3333, 0.4829], ["C", 0.6667, 0.6667, 0.4829], ["C", 0.8333, 0.0, 0.4829], ["C", 0.6667, 0.1667, 0.4829], ["C", 0.8333, 0.5, 0.4829], ["C", 0.0, 0.8333, 0.4829], ["C", 0.0, 0.3333, 0.4829], ["Si", 0.1667, 0.6667, 0.441], ["Si", 0.3333, 0.0, 0.441], ["Si", 0.1667, 0.1667, 0.441], ["Si", 0.3333, 0.5, 0.441], ["Si", 0.5, 0.8333, 0.441], ["Si", 0.5, 0.3333, 0.441], ["Si", 0.6667, 0.6667, 0.441], ["Si", 0.8333, 0.0, 0.441], ["Si", 0.6667, 0.1667, 0.441], ["Si", 0.8333, 0.5, 0.441], ["Si", 0.0, 0.8333, 0.441], ["Si", 0.0, 0.3333, 0.441], ["C", 1.0, 0.5, 0.4271], ["C", 0.1667, 0.8333, 0.4271], ["C", 0.0, 0.0, 0.4271], ["C", 0.1667, 0.3333, 0.4271], ["C", 0.3333, 0.6667, 0.4271], ["C", 0.3333, 0.1667, 0.4271], ["C", 0.5, 0.5, 0.4271], ["C", 0.6667, 0.8333, 0.4271], ["C", 0.5, 1.0, 0.4271], ["C", 0.6667, 0.3333, 0.4271], ["C", 0.8333, 0.6667, 0.4271], ["C", 0.8333, 0.1667, 0.4271], ["Si", 1.0, 0.5, 0.3851], ["Si", 0.1667, 0.8333, 0.3851], ["Si", 0.0, 0.0, 0.3851], ["Si", 0.1667, 0.3333, 0.3851], ["Si", 0.3333, 0.6667, 0.3851], ["Si", 0.3333, 0.1667, 0.3851], ["Si", 0.5, 0.5, 0.3851], ["Si", 0.6667, 0.8333, 0.3851], ["Si", 0.5, 1.0, 0.3851], ["Si", 0.6667, 0.3333, 0.3851], ["Si", 0.8333, 0.6667, 0.3851], ["Si", 0.8333, 0.1667, 0.3851], ["C", 0.1667, 0.6667, 0.371], ["C", 0.3333, 0.0, 0.371], ["C", 0.1667, 0.1667, 0.371], ["C", 0.3333, 0.5, 0.371], ["C", 0.5, 0.8333, 0.371], ["C", 0.5, 0.3333, 0.371], ["C", 0.6667, 0.6667, 0.371], ["C", 0.8333, 0.0, 0.371], ["C", 0.6667, 0.1667, 0.371], ["C", 0.8333, 0.5, 0.371], ["C", 0.0, 0.8333, 0.371], ["C", 0.0, 0.3333, 0.371], ["H", 0.1667, 0.6667, 0.3473], ["H", 0.3333, 0.0, 0.3473], ["H", 0.1667, 0.1667, 0.3473], ["H", 0.3333, 0.5, 0.3473], ["H", 0.5, 0.8333, 0.3473], ["H", 0.5, 0.3333, 0.3473], ["H", 0.6667, 0.6667, 0.3473], ["H", 0.8333, 0.0, 0.3473], ["H", 0.6667, 0.1667, 0.3473], ["H", 0.8333, 0.5, 0.3473], ["H", 0.0, 0.8333, 0.3473], ["H", 0.0, 0.3333, 0.3473], ["Si", 0.9963, 0.4978, 0.9997], ["Si", 0.1625, 0.8324, 0.9999], ["Si", 0.9936, 0.9972, 0.0014], ["Si", 0.1665, 0.3325, 0.0002], ["Si", 0.3317, 0.6666, 0.9989], ["Si", 0.3262, 0.1637, 0.9994], ["Si", 0.4995, 0.5011, 0.9996], ["Si", 0.6625, 0.8332, 0.0009], ["Si", 0.4944, 0.9972, 0.9986], ["Si", 0.6624, 0.3304, 0.9992], ["Si", 0.8303, 0.6641, 0.0009], ["Si", 0.834, 0.1688, 0.9996], ["C", 0.1648, 0.6662, 0.0128], ["C", 0.3294, 0.9989, 0.0134], ["C", 0.1625, 0.1642, 0.0143], ["C", 0.3333, 0.5018, 0.0134], ["C", 0.4953, 0.8323, 0.0139], ["C", 0.495, 0.3315, 0.013], ["C", 0.6648, 0.6665, 0.0141], ["C", 0.8293, 0.9997, 0.0143], ["C", 0.663, 0.1638, 0.0128], ["C", 0.8298, 0.4966, 0.014], ["C", 0.9976, 0.8317, 0.0143], ["C", 0.0, 0.3345, 0.014], ["Si", 0.1666, 0.6666, 0.0556], ["Si", 0.3328, 1.0, 0.0557], ["Si", 0.1662, 0.1663, 0.0561], ["Si", 0.3336, 0.5008, 0.0557], ["Si", 0.4989, 0.8332, 0.0558], ["Si", 0.4989, 0.3329, 0.0555], ["Si", 0.6662, 0.6664, 0.056], ["Si", 0.8326, 0.0002, 0.0561], ["Si", 0.6659, 0.166, 0.0553], ["Si", 0.8327, 0.4989, 0.0559], ["Si", 0.9999, 0.8331, 0.0562], ["Si", 0.9999, 0.3336, 0.0558], ["C", 0.1667, 0.5, 0.0698], ["C", 0.3333, 0.8333, 0.0698], ["C", 0.1667, 1.0, 0.0698], ["C", 0.3333, 0.3333, 0.0698], ["C", 0.5, 0.6667, 0.0698], ["C", 0.5, 0.1667, 0.0698], ["C", 0.6667, 0.5, 0.0698], ["C", 0.8333, 0.8333, 0.0698], ["C", 0.6667, 1.0, 0.0698], ["C", 0.8333, 0.3333, 0.0698], ["C", 0.0, 0.6667, 0.0698], ["C", 0.0, 0.1667, 0.0698], ["Si", 0.1667, 0.5, 0.1119], ["Si", 0.3333, 0.8333, 0.1119], ["Si", 0.1667, 1.0, 0.1119], ["Si", 0.3333, 0.3333, 0.1119], ["Si", 0.5, 0.6667, 0.1119], ["Si", 0.5, 0.1667, 0.1119], ["Si", 0.6667, 0.5, 0.1119], ["Si", 0.8333, 0.8333, 0.1119], ["Si", 0.6667, 1.0, 0.1119], ["Si", 0.8333, 0.3333, 0.1119], ["Si", 0.0, 0.6667, 0.1119], ["Si", 0.0, 0.1667, 0.1119], ["C", 0.1667, 0.6667, 0.1259], ["C", 0.3333, 0.0, 0.1259], ["C", 0.1667, 0.1667, 0.1259], ["C", 0.3333, 0.5, 0.1259], ["C", 0.5, 0.8333, 0.1259], ["C", 0.5, 0.3333, 0.1259], ["C", 0.6667, 0.6667, 0.1259], ["C", 0.8333, 0.0, 0.1259], ["C", 0.6667, 0.1667, 0.1259], ["C", 0.8333, 0.5, 0.1259], ["C", 0.0, 0.8333, 0.1259], ["C", 0.0, 0.3333, 0.1259], ["Si", 0.1667, 0.6667, 0.1678], ["Si", 0.3333, 0.0, 0.1678], ["Si", 0.1667, 0.1667, 0.1678], ["Si", 0.3333, 0.5, 0.1678], ["Si", 0.5, 0.8333, 0.1678], ["Si", 0.5, 0.3333, 0.1678], ["Si", 0.6667, 0.6667, 0.1678], ["Si", 0.8333, 0.0, 0.1678], ["Si", 0.6667, 0.1667, 0.1678], ["Si", 0.8333, 0.5, 0.1678], ["Si", 0.0, 0.8333, 0.1678], ["Si", 0.0, 0.3333, 0.1678], ["C", 1.0, 0.5, 0.1817], ["C", 0.1667, 0.8333, 0.1817], ["C", 0.0, 0.0, 0.1817], ["C", 0.1667, 0.3333, 0.1817], ["C", 0.3333, 0.6667, 0.1817], ["C", 0.3333, 0.1667, 0.1817], ["C", 0.5, 0.5, 0.1817], ["C", 0.6667, 0.8333, 0.1817], ["C", 0.5, 1.0, 0.1817], ["C", 0.6667, 0.3333, 0.1817], ["C", 0.8333, 0.6667, 0.1817], ["C", 0.8333, 0.1667, 0.1817], ["Si", 1.0, 0.5, 0.2237], ["Si", 0.1667, 0.8333, 0.2237], ["Si", 0.0, 0.0, 0.2237], ["Si", 0.1667, 0.3333, 0.2237], ["Si", 0.3333, 0.6667, 0.2237], ["Si", 0.3333, 0.1667, 0.2237], ["Si", 0.5, 0.5, 0.2237], ["Si", 0.6667, 0.8333, 0.2237], ["Si", 0.5, 1.0, 0.2237], ["Si", 0.6667, 0.3333, 0.2237], ["Si", 0.8333, 0.6667, 0.2237], ["Si", 0.8333, 0.1667, 0.2237], ["C", 0.1667, 0.6667, 0.2378], ["C", 0.3333, 0.0, 0.2378], ["C", 0.1667, 0.1667, 0.2378], ["C", 0.3333, 0.5, 0.2378], ["C", 0.5, 0.8333, 0.2378], ["C", 0.5, 0.3333, 0.2378], ["C", 0.6667, 0.6667, 0.2378], ["C", 0.8333, 0.0, 0.2378], ["C", 0.6667, 0.1667, 0.2378], ["C", 0.8333, 0.5, 0.2378], ["C", 0.0, 0.8333, 0.2378], ["C", 0.0, 0.3333, 0.2378], ["H", 0.1667, 0.6667, 0.2615], ["H", 0.3333, 0.0, 0.2615], ["H", 0.1667, 0.1667, 0.2615], ["H", 0.3333, 0.5, 0.2615], ["H", 0.5, 0.8333, 0.2615], ["H", 0.5, 0.3333, 0.2615], ["H", 0.6667, 0.6667, 0.2615], ["H", 0.8333, 0.0, 0.2615], ["H", 0.6667, 0.1667, 0.2615], ["H", 0.8333, 0.5, 0.2615], ["H", 0.0, 0.8333, 0.2615], ["H", 0.0, 0.3333, 0.2615], ["Nd", 0.5074, 0.3245, 0.9291], ["O", 0.7995, 0.7078, 0.8201], ["O", 0.4316, 0.0911, 0.6956], ["Nd", 0.8111, 0.0136, 0.929], ["O", 0.9337, 0.2361, 0.7043], ["Nd", 0.5859, 0.9159, 0.8594], ["Hf", 0.0611, 0.1452, 0.8657], ["O", 0.9099, 0.6568, 0.7122], ["O", 0.8484, 0.1761, 0.9638], ["O", 0.4792, 0.8224, 0.9102], ["O", 0.2689, 0.5305, 0.8258], ["O", 0.3208, 0.1913, 0.6453], ["O", 0.4977, 0.5038, 0.646], ["Nd", 0.0961, 0.296, 0.6671], ["O", 0.1393, 0.3716, 0.8723], ["O", 0.9641, 0.4294, 0.8055], ["Nd", 0.0644, 0.9476, 0.8025], ["O", 0.2025, 0.5076, 0.7606], ["Hf", 0.1336, 0.0043, 0.9351], ["O", 0.1643, 0.8353, 0.6477], ["Hf", 0.327, 0.8401, 0.9325], ["O", 0.8833, 0.8658, 0.7648], ["O", 0.8309, 0.5569, 0.7651], ["O", 0.9307, 0.2207, 0.7748], ["O", 0.997, 0.5039, 0.9629], ["Hf", 0.3693, 0.4775, 0.7389], ["O", 0.31, 0.1523, 0.9624], ["O", 0.7794, 0.486, 0.9083], ["O", 0.8852, 0.5203, 0.8543], ["O", 0.9858, 0.9878, 0.9649], ["Nd", 0.332, 0.8484, 0.6837], ["Nd", 0.8138, 0.0332, 0.7388], ["O", 0.5064, 0.5113, 0.9627], ["O", 0.5476, 0.67, 0.8572], ["O", 0.1036, 0.9734, 0.8568], ["O", 0.5733, 0.5372, 0.7173], ["O", 0.7421, 0.1718, 0.8428], ["O", 0.494, 0.9851, 0.6454], ["Hf", 0.3578, 0.4577, 0.8614], ["Hf", 0.4487, 0.2878, 0.796], ["O", 0.6517, 0.328, 0.9632], ["Hf", 0.1296, 0.3655, 0.7954], ["O", 0.8179, 0.6596, 0.6453], ["Hf", 0.5139, 0.6696, 0.9341], ["Nd", 0.1003, 0.397, 0.926], ["O", 0.6702, 0.3447, 0.8051], ["O", 0.075, 0.1773, 0.821], ["O", 0.5456, 0.2112, 0.8801], ["Nd", 0.3875, 0.7661, 0.7689], ["O", 0.464, 0.2447, 0.7543], ["Hf", 0.7632, 0.3254, 0.8766], ["Hf", 0.7695, 0.6793, 0.7391], ["O", 0.3371, 0.6735, 0.961], ["Nd", 0.9263, 0.4598, 0.7288], ["O", 0.0183, 0.0393, 0.6446], ["Hf", 0.8697, 0.5588, 0.8086], ["Hf", 0.7701, 0.2244, 0.8008], ["Nd", 0.4855, 0.3258, 0.682], ["O", 0.8672, 0.1754, 0.642], ["Hf", 0.5961, 0.6649, 0.8126], ["O", 0.6322, 0.0784, 0.7714], ["O", 0.3022, 0.2472, 0.8687], ["O", 0.143, 0.6554, 0.9112], ["O", 0.6518, 0.8307, 0.9647], ["O", 0.7836, 0.8302, 0.7084], ["O", 0.6967, 0.7526, 0.9127], ["O", 0.3365, 0.1035, 0.8173], ["O", 0.4834, 0.4494, 0.8251], ["O", 0.547, 0.6235, 0.7693], ["Nd", 0.5553, 0.6986, 0.6798], ["O", 0.8489, 0.9839, 0.8709], ["O", 0.6914, 0.8549, 0.6442], ["O", 0.0747, 0.1277, 0.9122], ["O", 0.7045, 0.2937, 0.7182], ["O", 0.0246, 0.4745, 0.6478], ["O", 0.3938, 0.4979, 0.9062], ["O", 0.346, 0.8853, 0.8559], ["O", 0.6559, 0.3237, 0.6463], ["Nd", 0.9604, 0.8372, 0.6737], ["O", 0.291, 0.3321, 0.7774], ["O", 0.3913, 0.6652, 0.7208], ["O", 0.47, 0.9785, 0.9624], ["O", 0.5997, 0.9773, 0.7128], ["O", 0.1573, 0.8314, 0.9622], ["O", 0.1771, 0.3338, 0.9646], ["O", 0.8575, 0.2518, 0.9019], ["O", 0.8361, 0.6603, 0.9649], ["Hf", 0.3307, 0.0656, 0.8636], ["O", 0.0727, 0.7317, 0.8125], ["Nd", 0.1523, 0.6413, 0.8536], ["Nd", 0.8277, 0.7454, 0.8753], ["Nd", 0.6976, 0.1556, 0.674], ["O", 0.5685, 0.8363, 0.8104], ["O", 0.3502, 0.6774, 0.6478], ["O", 0.2809, 0.3521, 0.7039], ["Hf", 0.5149, 0.105, 0.7367], ["Hf", 0.9449, 0.6233, 0.9347], ["O", 0.3339, 0.9077, 0.744], ["O", 0.9945, 0.8141, 0.9142], ["O", 0.2995, 0.9997, 0.9102]]}, "structure_after_r2scan": {"lattice_angstrom": [[9.228, 5.328, 0.0], [-9.228, 5.328, 0.0], [0.0, 0.0, 45.014]], "sites_fractional": [["Si", 0.0102, 0.4974, 0.6126], ["Si", 0.1695, 0.8363, 0.6116], ["Si", 0.0018, 0.0065, 0.6093], ["Si", 0.1715, 0.3367, 0.598], ["Si", 0.341, 0.6756, 0.6121], ["Si", 0.3354, 0.1732, 0.6101], ["Si", 0.5058, 0.5034, 0.6097], ["Si", 0.6743, 0.8383, 0.6087], ["Si", 0.5047, 0.0013, 0.6097], ["Si", 0.6693, 0.3344, 0.6107], ["Si", 0.8323, 0.6638, 0.6096], ["Si", 0.837, 0.1651, 0.6067], ["C", 0.171, 0.6695, 0.5975], ["C", 0.3356, 0.0034, 0.5968], ["C", 0.1694, 0.1681, 0.5936], ["C", 0.3385, 0.5062, 0.596], ["C", 0.5043, 0.8355, 0.5952], ["C", 0.5038, 0.3364, 0.5955], ["C", 0.6691, 0.6678, 0.5947], ["C", 0.8376, 0.0016, 0.5933], ["C", 0.6697, 0.1687, 0.5953], ["C", 0.84, 0.4992, 0.5971], ["C", 0.0022, 0.8359, 0.5969], ["C", 0.0031, 0.3345, 0.5933], ["Si", 0.1674, 0.6678, 0.5544], ["Si", 0.3339, 0.0005, 0.5541], ["Si", 0.1665, 0.1654, 0.5516], ["Si", 0.3353, 0.5026, 0.5523], ["Si", 0.5002, 0.8338, 0.5535], ["Si", 0.5016, 0.3339, 0.5536], ["Si", 0.6673, 0.6665, 0.5532], ["Si", 0.8335, 0.9993, 0.5524], ["Si", 0.6664, 0.1665, 0.5533], ["Si", 0.8349, 0.4999, 0.5542], ["Si", 1.0, 0.8334, 0.554], ["Si", 0.9993, 0.3336, 0.5515], ["C", 0.1667, 0.5, 0.539], ["C", 0.3333, 0.8333, 0.539], ["C", 0.1667, 1.0, 0.539], ["C", 0.3333, 0.3333, 0.539], ["C", 0.5, 0.6667, 0.539], ["C", 0.5, 0.1667, 0.539], ["C", 0.6667, 0.5, 0.539], ["C", 0.8333, 0.8333, 0.539], ["C", 0.6667, 1.0, 0.539], ["C", 0.8333, 0.3333, 0.539], ["C", 0.0, 0.6667, 0.539], ["C", 0.0, 0.1667, 0.539], ["Si", 0.1667, 0.5, 0.4969], ["Si", 0.3333, 0.8333, 0.4969], ["Si", 0.1667, 1.0, 0.4969], ["Si", 0.3333, 0.3333, 0.4969], ["Si", 0.5, 0.6667, 0.4969], ["Si", 0.5, 0.1667, 0.4969], ["Si", 0.6667, 0.5, 0.4969], ["Si", 0.8333, 0.8333, 0.4969], ["Si", 0.6667, 1.0, 0.4969], ["Si", 0.8333, 0.3333, 0.4969], ["Si", 0.0, 0.6667, 0.4969], ["Si", 0.0, 0.1667, 0.4969], ["C", 0.1667, 0.6667, 0.4829], ["C", 0.3333, 0.0, 0.4829], ["C", 0.1667, 0.1667, 0.4829], ["C", 0.3333, 0.5, 0.4829], ["C", 0.5, 0.8333, 0.4829], ["C", 0.5, 0.3333, 0.4829], ["C", 0.6667, 0.6667, 0.4829], ["C", 0.8333, 0.0, 0.4829], ["C", 0.6667, 0.1667, 0.4829], ["C", 0.8333, 0.5, 0.4829], ["C", 0.0, 0.8333, 0.4829], ["C", 0.0, 0.3333, 0.4829], ["Si", 0.1667, 0.6667, 0.441], ["Si", 0.3333, 0.0, 0.441], ["Si", 0.1667, 0.1667, 0.441], ["Si", 0.3333, 0.5, 0.441], ["Si", 0.5, 0.8333, 0.441], ["Si", 0.5, 0.3333, 0.441], ["Si", 0.6667, 0.6667, 0.441], ["Si", 0.8333, 0.0, 0.441], ["Si", 0.6667, 0.1667, 0.441], ["Si", 0.8333, 0.5, 0.441], ["Si", 0.0, 0.8333, 0.441], ["Si", 0.0, 0.3333, 0.441], ["C", 1.0, 0.5, 0.4271], ["C", 0.1667, 0.8333, 0.4271], ["C", 0.0, 0.0, 0.4271], ["C", 0.1667, 0.3333, 0.4271], ["C", 0.3333, 0.6667, 0.4271], ["C", 0.3333, 0.1667, 0.4271], ["C", 0.5, 0.5, 0.4271], ["C", 0.6667, 0.8333, 0.4271], ["C", 0.5, 1.0, 0.4271], ["C", 0.6667, 0.3333, 0.4271], ["C", 0.8333, 0.6667, 0.4271], ["C", 0.8333, 0.1667, 0.4271], ["Si", 1.0, 0.5, 0.3851], ["Si", 0.1667, 0.8333, 0.3851], ["Si", 0.0, 0.0, 0.3851], ["Si", 0.1667, 0.3333, 0.3851], ["Si", 0.3333, 0.6667, 0.3851], ["Si", 0.3333, 0.1667, 0.3851], ["Si", 0.5, 0.5, 0.3851], ["Si", 0.6667, 0.8333, 0.3851], ["Si", 0.5, 1.0, 0.3851], ["Si", 0.6667, 0.3333, 0.3851], ["Si", 0.8333, 0.6667, 0.3851], ["Si", 0.8333, 0.1667, 0.3851], ["C", 0.1667, 0.6667, 0.371], ["C", 0.3333, 0.0, 0.371], ["C", 0.1667, 0.1667, 0.371], ["C", 0.3333, 0.5, 0.371], ["C", 0.5, 0.8333, 0.371], ["C", 0.5, 0.3333, 0.371], ["C", 0.6667, 0.6667, 0.371], ["C", 0.8333, 0.0, 0.371], ["C", 0.6667, 0.1667, 0.371], ["C", 0.8333, 0.5, 0.371], ["C", 0.0, 0.8333, 0.371], ["C", 0.0, 0.3333, 0.371], ["H", 0.1667, 0.6667, 0.3473], ["H", 0.3333, 0.0, 0.3473], ["H", 0.1667, 0.1667, 0.3473], ["H", 0.3333, 0.5, 0.3473], ["H", 0.5, 0.8333, 0.3473], ["H", 0.5, 0.3333, 0.3473], ["H", 0.6667, 0.6667, 0.3473], ["H", 0.8333, 0.0, 0.3473], ["H", 0.6667, 0.1667, 0.3473], ["H", 0.8333, 0.5, 0.3473], ["H", 0.0, 0.8333, 0.3473], ["H", 0.0, 0.3333, 0.3473], ["Si", 0.9945, 0.4967, 1.0], ["Si", 0.1613, 0.8309, 0.0], ["Si", 0.9917, 0.9948, 0.0015], ["Si", 0.1663, 0.3323, 0.9997], ["Si", 0.3309, 0.6649, 0.999], ["Si", 0.325, 0.1624, 0.9991], ["Si", 0.4988, 0.499, 0.9999], ["Si", 0.6609, 0.8307, 0.0009], ["Si", 0.4933, 0.9954, 0.9984], ["Si", 0.6616, 0.3295, 0.9987], ["Si", 0.8295, 0.6627, 0.0008], ["Si", 0.8345, 0.1678, 0.9989], ["C", 0.1638, 0.6648, 0.0127], ["C", 0.3289, 0.9981, 0.0131], ["C", 0.1612, 0.1631, 0.0138], ["C", 0.3327, 0.5003, 0.0134], ["C", 0.4947, 0.8312, 0.0138], ["C", 0.4942, 0.3296, 0.0129], ["C", 0.6643, 0.6652, 0.0141], ["C", 0.828, 0.9982, 0.014], ["C", 0.6632, 0.1629, 0.0121], ["C", 0.8286, 0.4955, 0.0141], ["C", 0.9967, 0.8303, 0.0144], ["C", 0.9994, 0.3335, 0.0137], ["Si", 0.1664, 0.6663, 0.0555], ["Si", 0.3326, 0.9998, 0.0555], ["Si", 0.1659, 0.1662, 0.0558], ["Si", 0.3334, 0.5005, 0.0556], ["Si", 0.4988, 0.833, 0.0557], ["Si", 0.4987, 0.3324, 0.0554], ["Si", 0.6662, 0.6662, 0.056], ["Si", 0.8322, 0.9999, 0.0559], ["Si", 0.666, 0.1657, 0.055], ["Si", 0.8323, 0.4986, 0.0558], ["Si", 0.9997, 0.8327, 0.0561], ["Si", 0.9998, 0.3333, 0.0556], ["C", 0.1667, 0.5, 0.0698], ["C", 0.3333, 0.8333, 0.0698], ["C", 0.1667, 1.0, 0.0698], ["C", 0.3333, 0.3333, 0.0698], ["C", 0.5, 0.6667, 0.0698], ["C", 0.5, 0.1667, 0.0698], ["C", 0.6667, 0.5, 0.0698], ["C", 0.8333, 0.8333, 0.0698], ["C", 0.6667, 1.0, 0.0698], ["C", 0.8333, 0.3333, 0.0698], ["C", 0.0, 0.6667, 0.0698], ["C", 0.0, 0.1667, 0.0698], ["Si", 0.1667, 0.5, 0.1119], ["Si", 0.3333, 0.8333, 0.1119], ["Si", 0.1667, 1.0, 0.1119], ["Si", 0.3333, 0.3333, 0.1119], ["Si", 0.5, 0.6667, 0.1119], ["Si", 0.5, 0.1667, 0.1119], ["Si", 0.6667, 0.5, 0.1119], ["Si", 0.8333, 0.8333, 0.1119], ["Si", 0.6667, 1.0, 0.1119], ["Si", 0.8333, 0.3333, 0.1119], ["Si", 0.0, 0.6667, 0.1119], ["Si", 0.0, 0.1667, 0.1119], ["C", 0.1667, 0.6667, 0.1259], ["C", 0.3333, 0.0, 0.1259], ["C", 0.1667, 0.1667, 0.1259], ["C", 0.3333, 0.5, 0.1259], ["C", 0.5, 0.8333, 0.1259], ["C", 0.5, 0.3333, 0.1259], ["C", 0.6667, 0.6667, 0.1259], ["C", 0.8333, 0.0, 0.1259], ["C", 0.6667, 0.1667, 0.1259], ["C", 0.8333, 0.5, 0.1259], ["C", 0.0, 0.8333, 0.1259], ["C", 0.0, 0.3333, 0.1259], ["Si", 0.1667, 0.6667, 0.1678], ["Si", 0.3333, 0.0, 0.1678], ["Si", 0.1667, 0.1667, 0.1678], ["Si", 0.3333, 0.5, 0.1678], ["Si", 0.5, 0.8333, 0.1678], ["Si", 0.5, 0.3333, 0.1678], ["Si", 0.6667, 0.6667, 0.1678], ["Si", 0.8333, 0.0, 0.1678], ["Si", 0.6667, 0.1667, 0.1678], ["Si", 0.8333, 0.5, 0.1678], ["Si", 0.0, 0.8333, 0.1678], ["Si", 0.0, 0.3333, 0.1678], ["C", 1.0, 0.5, 0.1817], ["C", 0.1667, 0.8333, 0.1817], ["C", 0.0, 0.0, 0.1817], ["C", 0.1667, 0.3333, 0.1817], ["C", 0.3333, 0.6667, 0.1817], ["C", 0.3333, 0.1667, 0.1817], ["C", 0.5, 0.5, 0.1817], ["C", 0.6667, 0.8333, 0.1817], ["C", 0.5, 1.0, 0.1817], ["C", 0.6667, 0.3333, 0.1817], ["C", 0.8333, 0.6667, 0.1817], ["C", 0.8333, 0.1667, 0.1817], ["Si", 1.0, 0.5, 0.2237], ["Si", 0.1667, 0.8333, 0.2237], ["Si", 0.0, 0.0, 0.2237], ["Si", 0.1667, 0.3333, 0.2237], ["Si", 0.3333, 0.6667, 0.2237], ["Si", 0.3333, 0.1667, 0.2237], ["Si", 0.5, 0.5, 0.2237], ["Si", 0.6667, 0.8333, 0.2237], ["Si", 0.5, 1.0, 0.2237], ["Si", 0.6667, 0.3333, 0.2237], ["Si", 0.8333, 0.6667, 0.2237], ["Si", 0.8333, 0.1667, 0.2237], ["C", 0.1667, 0.6667, 0.2378], ["C", 0.3333, 0.0, 0.2378], ["C", 0.1667, 0.1667, 0.2378], ["C", 0.3333, 0.5, 0.2378], ["C", 0.5, 0.8333, 0.2378], ["C", 0.5, 0.3333, 0.2378], ["C", 0.6667, 0.6667, 0.2378], ["C", 0.8333, 0.0, 0.2378], ["C", 0.6667, 0.1667, 0.2378], ["C", 0.8333, 0.5, 0.2378], ["C", 0.0, 0.8333, 0.2378], ["C", 0.0, 0.3333, 0.2378], ["H", 0.1667, 0.6667, 0.2615], ["H", 0.3333, 0.0, 0.2615], ["H", 0.1667, 0.1667, 0.2615], ["H", 0.3333, 0.5, 0.2615], ["H", 0.5, 0.8333, 0.2615], ["H", 0.5, 0.3333, 0.2615], ["H", 0.6667, 0.6667, 0.2615], ["H", 0.8333, 0.0, 0.2615], ["H", 0.6667, 0.1667, 0.2615], ["H", 0.8333, 0.5, 0.2615], ["H", 0.0, 0.8333, 0.2615], ["H", 0.0, 0.3333, 0.2615], ["Nd", 0.5002, 0.3204, 0.9295], ["O", 0.7779, 0.6925, 0.823], ["O", 0.4603, 0.1146, 0.6946], ["Nd", 0.8016, 0.9974, 0.9292], ["O", 0.9349, 0.2142, 0.7039], ["Nd", 0.5716, 0.9044, 0.8589], ["Hf", 0.0468, 0.1387, 0.8671], ["O", 0.9245, 0.6625, 0.715], ["O", 0.8547, 0.1756, 0.9628], ["O", 0.4754, 0.8156, 0.9099], ["O", 0.2318, 0.5061, 0.827], ["O", 0.3165, 0.193, 0.6451], ["O", 0.5016, 0.5093, 0.646], ["Nd", 0.0857, 0.2793, 0.6665], ["O", 0.132, 0.3657, 0.8773], ["O", 0.9366, 0.4199, 0.7951], ["Nd", 0.0456, 0.9375, 0.8049], ["O", 0.1891, 0.502, 0.7588], ["Hf", 0.1275, 0.9967, 0.9356], ["O", 0.1687, 0.8384, 0.6487], ["Hf", 0.323, 0.8313, 0.9331], ["O", 0.8738, 0.8634, 0.7653], ["O", 0.8145, 0.559, 0.7671], ["O", 0.9166, 0.1942, 0.7768], ["O", 0.9913, 0.4999, 0.9629], ["Hf", 0.3622, 0.4733, 0.7374], ["O", 0.3078, 0.1508, 0.9618], ["O", 0.7725, 0.4751, 0.9067], ["O", 0.8827, 0.4866, 0.8525], ["O", 0.9796, 0.9802, 0.965], ["Nd", 0.3497, 0.8611, 0.6825], ["Nd", 0.8102, 0.0305, 0.737], ["O", 0.5051, 0.5062, 0.963], ["O", 0.5211, 0.6598, 0.8574], ["O", 0.0807, 0.9604, 0.8581], ["O", 0.574, 0.5359, 0.7168], ["O", 0.7264, 0.1574, 0.8409], ["O", 0.5114, 0.9992, 0.6459], ["Hf", 0.344, 0.4435, 0.8636], ["Hf", 0.4299, 0.2743, 0.7963], ["O", 0.6523, 0.3283, 0.9628], ["Hf", 0.1179, 0.3541, 0.7941], ["O", 0.8204, 0.6571, 0.6456], ["Hf", 0.5098, 0.66, 0.9341], ["Nd", 0.0579, 0.3683, 0.9289], ["O", 0.6481, 0.3289, 0.8055], ["O", 0.0676, 0.1742, 0.8228], ["O", 0.5292, 0.2011, 0.8795], ["Nd", 0.404, 0.7718, 0.7646], ["O", 0.451, 0.231, 0.755], ["Hf", 0.7467, 0.3048, 0.8764], ["Hf", 0.7732, 0.6815, 0.7381], ["O", 0.3366, 0.672, 0.9612], ["Nd", 0.9384, 0.47, 0.7388], ["O", 0.0167, 0.0332, 0.6453], ["Hf", 0.8529, 0.5472, 0.81], ["Hf", 0.75, 0.2074, 0.7985], ["Nd", 0.4787, 0.3296, 0.6797], ["O", 0.858, 0.1712, 0.6421], ["Hf", 0.5753, 0.6516, 0.8135], ["O", 0.6115, 0.0486, 0.7711], ["O", 0.2833, 0.2311, 0.87], ["O", 0.1318, 0.6398, 0.911], ["O", 0.648, 0.8245, 0.9645], ["O", 0.7894, 0.8304, 0.7071], ["O", 0.6935, 0.7469, 0.9131], ["O", 0.3117, 0.0894, 0.8171], ["O", 0.4589, 0.4349, 0.8256], ["O", 0.5258, 0.6134, 0.77], ["Nd", 0.5606, 0.7006, 0.6793], ["O", 0.8309, 0.973, 0.8715], ["O", 0.6939, 0.8505, 0.6441], ["O", 0.0549, 0.113, 0.9134], ["O", 0.7264, 0.2768, 0.7269], ["O", 0.0341, 0.4662, 0.647], ["O", 0.4166, 0.4819, 0.9063], ["O", 0.3354, 0.8758, 0.8565], ["O", 0.6577, 0.3252, 0.647], ["Nd", 0.9642, 0.8301, 0.6736], ["O", 0.2774, 0.3239, 0.7761], ["O", 0.3911, 0.6614, 0.7189], ["O", 0.4671, 0.9743, 0.9621], ["O", 0.5991, 0.968, 0.7102], ["O", 0.1549, 0.8292, 0.9621], ["O", 0.1786, 0.3376, 0.964], ["O", 0.8308, 0.2196, 0.9017], ["O", 0.8343, 0.6568, 0.9648], ["Hf", 0.3156, 0.0525, 0.8645], ["O", 0.0514, 0.7216, 0.8158], ["Nd", 0.1434, 0.6324, 0.8552], ["Nd", 0.8282, 0.7537, 0.8754], ["Nd", 0.7072, 0.1707, 0.6762], ["O", 0.5461, 0.8212, 0.8107], ["O", 0.3596, 0.6876, 0.6485], ["O", 0.2815, 0.3495, 0.702], ["Hf", 0.5142, 0.1047, 0.7365], ["Hf", 0.935, 0.6143, 0.9339], ["O", 0.3341, 0.9018, 0.7381], ["O", 0.989, 0.8061, 0.914], ["O", 0.2906, 0.9912, 0.9102]]}, "definitions": "The barrier for holes is the channel's valence edge less the insulator's, and that for electrons is the insulator's conduction edge less the channel's. By our own rule, the glass's valence edge passes over one filled level for every 20 anions, which in oxides usually puts it 0.2 to 0.7 eV under the highest, and with nitrogen can put it further. Its conduction edge passes over up to as many empty levels that are spread over fewer than ten atoms.", "run_times": ["r²SCAN and HSE06 on the channel's crystal in our DFT code (8 atoms): 8 s on 16 vCPUs (Intel Xeon).", "melt, quench and vibrations of the glass with PET-MAD, 6 runs (99 atoms): 936 to 2,551 s each on 4 vCPUs (AMD EPYC, Intel Xeon).", "r²SCAN relaxation of the glass in our DFT code, 6 runs (99 atoms): 188 to 785 s each on 16 vCPUs (AMD EPYC, Intel Xeon).", "levels of the glass in our DFT code, once with HSE06 and twice with dielectric-dependent PBE0, 6 runs (99 atoms): 411 to 823 s each on 16 vCPUs (AMD EPYC, Intel Xeon).", "melt and quench of the insulator on the channel with PET-MAD, 10 runs (268 atoms): 1,290 to 2,405 s each on 16 vCPUs (AMD EPYC).", "r²SCAN relaxation of the stack in our DFT code, 10 runs (364 atoms): 266 to 1,023 s each on 16 vCPUs (AMD EPYC, Intel Xeon)."]}